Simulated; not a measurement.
{"formula": "Cs3BiO3", "space_group": "P2_13", "property": "surface energy and band edges", "of": {"face": "(1 1 0)", "termination": "O, with CsO2 at 1.10 Å beneath it as cut"}, "method": {"name": "r²SCAN+rVV10 on a slab, with HSE06 for the band edges that are marked so", "program": "dft", "known_error": "In our tests on ten faces, ionisation energies were on average 0.4 eV off in HSE06 and 0.8 in r²SCAN, and up to 1.1 and 1.7 too low (MgO), and seven faces' affinities 0.3 and 0.4 eV off on average, and up to 0.9 and 1.2; the surface energy is untested."}, "notes": ["The band edges are the crystal's own, and leave out the face's states in the gap.", "The cut breaks 8.5 Cs–O (2.85 to 3.17 Å) bonds per nm², for the two new faces together.", "The slab is bare and stoichiometric. A learned potential (PET-OMat) chose its cut and starting positions, from which r²SCAN+rVV10 relaxed it, with its middle held. A reconstruction may have been missed.", "The remaining notes are on the crystal's structure and ground state.", "Without spin–orbit coupling, a wide gap in r²SCAN+rVV10 of an oxide of Bi is typically within about 10% of the measured edge of absorption."], "caution": "Some of these results are doubtful; see the notes after them.", "values": {"surface_energy_J_per_m2": 0.33, "ionisation_energy_eV": 4.19, "electron_affinity_eV": 0.63, "ionisation_energy_hse06_eV": 4.66, "electron_affinity_hse06_eV": 0.37, "gap_at_face_eV": 2.86, "filled_surface_states_above_valence_top_eV": 0.45, "empty_surface_states_below_conduction_bottom_eV": 0.24, "tensile_surface_stress_averaged_over_directions_N_per_m": 0.1, "outer_atoms_move_out_from_slab_middle_A": {"O": -0.35}}, "structure": {"cell": {"a": 9.126}, "sites": [["Cs", "4a", 0.0289, 0.0289, 0.0289], ["Cs", "4a", 0.532, 0.532, 0.532], ["Cs", "4a", 0.7716, 0.7716, 0.7716], ["Bi", "4a", 0.2607, 0.2607, 0.2607], ["O", "12b", 0.0385, 0.255, 0.2979]], "relaxed_in": "r²SCAN+rVV10", "starting_structure": "a calculated one from the Materials Project", "slab": {"atoms": 84, "thickness_A": 19.4, "surface_cell": {"a": 9.13, "b": 12.91, "gamma": 90.0}}}, "ground_state": {"method": "r²SCAN+rVV10", "program": "dft", "energy_above_hull_meV_per_atom": 0, "magnetic_order": "none"}, "notes_on_the_results": {"notes": ["Those differ slightly, which adds to the error of any difference between the runs, and can by itself fail a check.", "The lowest of the face's empty states lies only 0.87 eV under the vacuum level, and so may reach well outside the face.", "The values leave out spin–orbit coupling, which takes the crystal's gap from 3.56 to 3.50 eV, and can move both band edges.", "The remaining notes are on the crystal's structure and ground state.", "Learned potentials relaxed some other structures of this formula and put them higher, and DFT didn't calculate them, so one may still be lower."]}, "run_times": {"this_property": ["The learned potential PET-OMat, first guess at the structure, which DFT may not use (28 atoms): 7 s on 4 vCPUs (Intel Xeon).", "The learned potential PET-OMat, screening and relaxations of candidate slabs, 5 runs: from 2.1 min (at most 128 atoms, 1 face) to 7.5 min (at most 128 atoms, 8 faces) on 16 vCPUs (AMD EPYC), summing to 19 min.", "r²SCAN+rVV10 relaxation in a fixed cell, 6 runs (4 k-points, cell with vacuum): from 36 s (56 atoms, 6 steps) to 2.1 min (84 atoms, 6 steps) on 16 vCPUs, summing to 9.0 min.", "r²SCAN+rVV10 single point, 12 runs: from 26 s (56 atoms, 2 k-points, cell with vacuum) to 6.4 min (168 atoms, 2 k-points, cell with vacuum) on 16 vCPUs (Intel Xeon), summing to 26 min.", "r²SCAN+rVV10 single point, 4 runs (28 atoms): from 31 s (3×3×3 k-mesh) to 68 s (20 k-points) on 4 vCPUs (Intel Xeon), summing to 3.2 min.", "r²SCAN+rVV10 single point (168 atoms, 15 k-points, cell with vacuum): 18 min on 32 vCPUs (Intel Xeon).", "r²SCAN+rVV10 single point with band energies, 3 runs (84 atoms, bands at 12 k-points, cell with vacuum): from 3.3 min (6 k-points) to 3.8 min (9 k-points) on 16 vCPUs (Intel Xeon), summing to 11 min.", "r²SCAN+rVV10 single point with band energies, 2 runs (28 atoms, bands at 1 k-point): 20 s (2×2×2 k-mesh) and 30 s (3×3×3 k-mesh) on 4 vCPUs (Intel Xeon).", "HSE06 single point with band energies (28 atoms, 2×2×2 k-mesh, bands at 1 k-point): 40 s on 16 vCPUs (AMD EPYC).", "HSE06 single point, 3 runs (56 atoms, cell with vacuum): from 88 s (2 k-points) to 3.6 min (4 k-points) on 16 vCPUs (Intel Xeon), summing to 7.5 min.", "r²SCAN+rVV10 single point, 2 runs (84 atoms, cell with vacuum): 4.9 min (4 k-points) and 17 min (25 k-points) on 16 vCPUs (Intel Xeon).", "Together these used 35 vCPU-hours.", "These runs were for 5 cuts of its faces together."]}}